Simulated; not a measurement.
{"formula": "Sc6Ir7Al16", "space_group": "Fm-3m", "property": "electric field gradients and quadrupole couplings", "method": {"name": "r²SCAN", "program": "dft", "known_error": "These runs use the DFT code's usual PAW data, as the ground state did."}, "notes": ["The gradients are for atoms at rest. Vzz is the tensor's principal value of largest size. A coupling is the size of eQVzz/h, for the isotope's tabulated quadrupole moment Q (Stone, IAEA, INDC(NDS)-0833, 2021). A site's number counts its element's sites in the structure's order.", "Spin–orbit coupling is left out, which can move the gradients at and beside Ir. In our tests it moved some heavy elements' by next to nothing, and Bi's in Bi₂Se₃ by over half.", "The gradients are those of the magnetic state, whose order, uneven filling of the orbitals or slight distortion can give a site a gradient or an asymmetry that the structure's symmetry forbids. Where it makes a site's atoms differ, the largest is given. An NQR line leaves out the hyperfine field of that order, which would split it."], "caution": "Some of these results are doubtful; see the notes after them.", "structure": {"cell": {"a": 12.308}, "sites": [["Sc", "24e", 0.2921, 0, 0], ["Ir", "4a", 0, 0, 0], ["Ir", "24d", 0, 0.25, 0.25], ["Al", "32f", 0.12, 0.12, 0.12], ["Al", "32f", 0.3332, 0.3332, 0.3332]], "relaxed_in": "r²SCAN", "starting_structure": "a calculated one from the Materials Project"}, "values": {"sites": {"Sc": {"Vzz_1e21_V_per_m2": 5.19, "asymmetry": 0.0, "isotope": "45Sc", "quadrupole_coupling_size_MHz": 27.6, "highest_NQR_line_MHz": 5.92}, "Ir1": {"Vzz_1e21_V_per_m2": 0.0}, "Ir2": {"Vzz_1e21_V_per_m2": 6.49, "asymmetry": 0.08, "Vzz_axis": "along ⟨110⟩", "isotope": "191Ir", "quadrupole_coupling_size_MHz": 128, "highest_NQR_line_MHz": 64.1}, "Al1": {"Vzz_1e21_V_per_m2": -0.49, "asymmetry": 0.0, "isotope": "27Al", "quadrupole_coupling_size_MHz": 1.74, "highest_NQR_line_MHz": 0.523}, "Al2": {"Vzz_1e21_V_per_m2": 2.93, "asymmetry": 0.0, "isotope": "27Al", "quadrupole_coupling_size_MHz": 10.4, "highest_NQR_line_MHz": 3.11}}}, "ground_state": {"method": "r²SCAN", "program": "dft", "energy_above_hull_meV_per_atom": 6, "magnetic_order": "ferromagnetic", "kind_of_order_is_decided_in_this_method": false}, "notes_on_the_results": {"notes": ["At Ir2, a coarser mesh of k-points changes the gradient by 6%.", "By Löwdin's projections in the DFT code, Ir2's d orbitals hold 8.16 electrons, and dxy + dx²−y² − (dxz + dyz)/2 − dz² is +0.03, with z along the axis of Vzz. These counts move charge from anions to cations, so they compare only between sites with like neighbours, and to about 0.03 electron. A positive imbalance makes Vzz more positive, but uneven p orbitals, which aren't counted, often outweigh it.", "The gradient at Ir2 is less sure than the known error says.", "At Sc, Al1 and Al2, a coarser mesh of k-points may change the gradient by up to a quarter, or by 0.04 × 10²¹ V/m² where it is small.", "The remaining notes are on the crystal's structure and ground state.", "The magnetic order is undecided, since the lowest states are too close to rank with confidence. DFT often gives a metal weak moments that the real one lacks, so this one's may not be real."]}, "run_times": {"this_property": ["r²SCAN single point with electric field gradients (29 atoms, 6×6×6 k-mesh, spin-polarised): 2.1 min on 4 vCPUs (Intel Xeon).", "r²SCAN single point with electric field gradients on a coarser k-mesh as a check (29 atoms, 5×5×5 k-mesh, spin-polarised): 80 s on 4 vCPUs (Intel Xeon).", "r²SCAN single point (29 atoms, 6×6×6 k-mesh, spin-polarised): 43 s on 16 vCPUs (AMD EPYC).", "Together these used 25 vCPU-minutes."]}}